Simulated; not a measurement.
{"material": "amorphous Be₂Ga₂O₅ on InP", "family": "amorphous insulators on silicon, germanium and other cubic channels", "design": {"channel": "InP", "host": "Be", "guest": "Ga", "share": 0.5, "nitrogen": 0}, "what": "one periodic stack of amorphous Be₂Ga₂O₅ and InP(001), with two interfaces", "formula": "Be42Ga42In48O117P40", "method": "A stack is periodic, with two abrupt interfaces on InP(001), and has no native oxide, interlayer, hydrogen or fixed charge. Both of the channel's faces end in In. The insulator has just enough extra anions to take the electrons of the faces' cut bonds. The insulator was melted and quenched between the faces by the learned potential PET-MAD, with every mass set to 25 u, under restraints that keep the channel whole, its back bonds free of anions, the anions apart and the film unpolarised. Then r²SCAN relaxed it for up to about eight steps at one k-point, with the channel's inner planes held, and lined up the two sides by the potentials at their atoms. The insulator's edges are medians over 6 cells of the glass alone, which PET-MAD quenched and r²SCAN relaxed. They are from PBE0 with 1/ε∞ of exact exchange, in one snapshot of PET-MAD's zero-point and 300 K vibrations. The channel's edges are HSE06's at r²SCAN's lattice, with the valence edge raised as spin–orbit coupling raises r²SCAN's. The code is our DFT code, but for the channel's lattice and spin–orbit shift and the glass's ε∞, which are VASP's.", "check_against_measurements": {"summary": "This method failed its check, against internal photoemission from one group on 12 channels and photoemission from seven groups on silicon. Between channels, a change in the insulator's conduction edge over the channel's valence edge was 0.68 eV off (root mean square), where 0.5 was allowed and predicting no change gives 0.70. A change of insulator was 0.69 eV off for electrons, against 0.64, and 0.87 for holes, against 0.92. Without silica, both were about twice as far off as predicting no change. Against internal photoemission, the conduction edges of insulators other than silica lay 0.5 eV too low on silicon, on average, and 0.5 eV too high on germanium. Barriers for holes were 0.7 eV too high on average, and Al₂O₃'s and HfO₂'s on silicon 0.9 to 2.3 eV too high. Nine of the alloy channels weren't compared, SiGe among them. The channel's gap, which the barrier for electrons subtracts, is unchecked, as are the density, the permittivity and the bonds.", "properties": {}}, "caveats": ["The potential feels no long-range field, and it sets where the ions near the interface end up, and so the interface's dipole. Melting eight pairs again in r²SCAN moved their mean barriers by up to 0.7 eV, and the standard errors leave that out.", "A stack has a gap if r²SCAN gives it over 0.3 eV at its one k-point. The others are averaged in, and the mean is unsound if they are the majority.", "By our own rule, a cell is partly crystallised if its cations' strongest Bragg peak is over half a perfect crystal's. Glassy ones have 0.15 to 0.4 of it, and some lie between.", "The hybrid's gaps of these glasses can miss those of real films by about 2 eV either way. Silica's is 9.9 eV against a measured 8.9 (Afanas'ev and Stesmans, 2000)."], "this_stack": {"electron_barrier_ev": 1.667, "hole_barrier_ev": 2.963, "r2scan_gap_at_one_k_point_ev": 1.756}, "mean_of_all_stacks": {"electron_barrier_ev": 1.495, "hole_barrier_ev": 3.135, "percent_with_a_gap": 100.0}, "partly_crystallised": false, "strongest_bragg_peak_of_the_cations": 0.167, "mean_atom_of_the_channel_faces": {"bonds_to_insulator_anions": 2.375, "bonds_to_insulator_cations": 0.25, "bonds_along_the_face": 0.0, "share_with_under_four_bonds": 0.0}, "largest_force_left_ev_angstrom": 0.187, "quench_ps": 13.8, "structure_from_learned_potential": {"lattice_angstrom": [[11.81, 0.0, 0.0], [0.0, 11.81, 0.0], [0.0, 0.0, 33.138]], "sites_fractional": [["In", 0.9982, 0.9882, 0.4382], ["In", 0.2631, 0.2632, 0.4503], ["In", 0.0219, 0.527, 0.4496], ["In", 0.2604, 0.7493, 0.447], ["In", 0.5045, 0.0019, 0.4428], ["In", 0.7473, 0.243, 0.451], ["In", 0.5211, 0.5201, 0.4521], ["In", 0.768, 0.7622, 0.4386], ["P", 0.1262, 0.3788, 0.4056], ["P", 0.374, 0.1308, 0.4031], ["P", 0.1359, 0.8717, 0.3996], ["P", 0.3856, 0.6254, 0.4024], ["P", 0.6348, 0.3822, 0.4062], ["P", 0.8772, 0.1323, 0.4026], ["P", 0.6292, 0.8792, 0.3993], ["P", 0.8903, 0.6269, 0.3993], ["In", 0.0045, 0.2565, 0.3577], ["In", 0.2552, 0.0054, 0.3567], ["In", 0.0065, 0.7543, 0.3548], ["In", 0.2538, 0.5017, 0.3586], ["In", 0.5043, 0.2573, 0.3595], ["In", 0.7535, 0.0062, 0.356], ["In", 0.5011, 0.7511, 0.3563], ["In", 0.7544, 0.5022, 0.3578], ["P", 0.125, 0.125, 0.3118], ["P", 0.375, 0.375, 0.3118], ["P", 0.125, 0.625, 0.3118], ["P", 0.375, 0.875, 0.3118], ["P", 0.625, 0.125, 0.3118], ["P", 0.875, 0.375, 0.3118], ["P", 0.625, 0.625, 0.3118], ["P", 0.875, 0.875, 0.3118], ["In", 0.0, 0.0, 0.2673], ["In", 0.25, 0.25, 0.2673], ["In", 0.0, 0.5, 0.2673], ["In", 0.25, 0.75, 0.2673], ["In", 0.5, 0.0, 0.2673], ["In", 0.75, 0.25, 0.2673], ["In", 0.5, 0.5, 0.2673], ["In", 0.75, 0.75, 0.2673], ["P", 0.125, 0.375, 0.2227], ["P", 0.375, 0.125, 0.2227], ["P", 0.125, 0.875, 0.2227], ["P", 0.375, 0.625, 0.2227], ["P", 0.625, 0.375, 0.2227], ["P", 0.875, 0.125, 0.2227], ["P", 0.625, 0.875, 0.2227], ["P", 0.875, 0.625, 0.2227], ["In", 0.0, 0.25, 0.1782], ["In", 0.25, 0.0, 0.1782], ["In", 0.0, 0.75, 0.1782], ["In", 0.25, 0.5, 0.1782], ["In", 0.5, 0.25, 0.1782], ["In", 0.75, 0.0, 0.1782], ["In", 0.5, 0.75, 0.1782], ["In", 0.75, 0.5, 0.1782], ["P", 0.125, 0.125, 0.1336], ["P", 0.375, 0.375, 0.1336], ["P", 0.125, 0.625, 0.1336], ["P", 0.375, 0.875, 0.1336], ["P", 0.625, 0.125, 0.1336], ["P", 0.875, 0.375, 0.1336], ["P", 0.625, 0.625, 0.1336], ["P", 0.875, 0.875, 0.1336], ["In", 0.0096, 0.9915, 0.0873], ["In", 0.2579, 0.2436, 0.0879], ["In", 0.0122, 0.492, 0.0881], ["In", 0.252, 0.744, 0.0862], ["In", 0.5057, 0.9964, 0.0899], ["In", 0.7545, 0.243, 0.0881], ["In", 0.5078, 0.4921, 0.0889], ["In", 0.7627, 0.7382, 0.0899], ["P", 0.1412, 0.3716, 0.0413], ["P", 0.3822, 0.114, 0.044], ["P", 0.1297, 0.8684, 0.0394], ["P", 0.372, 0.5976, 0.0443], ["P", 0.6384, 0.3708, 0.0404], ["P", 0.8781, 0.1149, 0.043], ["P", 0.6441, 0.8725, 0.047], ["P", 0.896, 0.6239, 0.0444], ["In", 0.0164, 0.2341, 0.0024], ["In", 0.265, 0.9854, 0.9948], ["In", 0.0172, 0.7288, 0.9879], ["In", 0.257, 0.4701, 0.9824], ["In", 0.4982, 0.2516, 0.0013], ["In", 0.7885, 0.9642, 0.9978], ["In", 0.4938, 0.7529, 0.0185], ["In", 0.7932, 0.4817, 0.0009], ["Be", 0.7916, 0.7724, 0.817], ["Be", 0.5255, 0.3735, 0.8174], ["O", 0.291, 0.8135, 0.9083], ["Ga", 0.7604, 0.3897, 0.6231], ["Be", 0.4018, 0.9197, 0.508], ["Be", 0.8469, 0.1193, 0.877], ["Be", 0.2545, 0.6729, 0.5924], ["Ga", 0.9903, 0.0798, 0.6687], ["O", 0.7041, 0.9732, 0.9452], ["O", 0.6332, 0.4208, 0.6602], ["O", 0.292, 0.2275, 0.8178], ["O", 0.4079, 0.3858, 0.5583], ["O", 0.7208, 0.6822, 0.699], ["O", 0.173, 0.6725, 0.5529], ["O", 0.4318, 0.327, 0.7083], ["O", 0.3078, 0.8149, 0.7628], ["O", 0.5967, 0.4745, 0.8314], ["O", 0.5201, 0.735, 0.659], ["O", 0.9181, 0.2019, 0.8485], ["Be", 0.3897, 0.5368, 0.8156], ["O", 0.0172, 0.3877, 0.7292], ["Ga", 0.5566, 0.1039, 0.6016], ["O", 0.3255, 0.5162, 0.8567], ["O", 0.1501, 0.7474, 0.6197], ["Ga", 0.1712, 0.2457, 0.6382], ["O", 0.7105, 0.2234, 0.8032], ["O", 0.9088, 0.4914, 0.4986], ["O", 0.871, 0.4148, 0.5749], ["Ga", 0.6198, 0.0729, 0.9176], ["O", 0.7106, 0.1372, 0.8769], ["O", 0.2874, 0.9459, 0.6361], ["Ga", 0.381, 0.9519, 0.8918], ["Ga", 0.863, 0.2625, 0.8017], ["O", 0.511, 0.9393, 0.6019], ["O", 0.1664, 0.057, 0.5636], ["O", 0.1662, 0.9913, 0.8847], ["Ga", 0.2122, 0.1121, 0.8474], ["O", 0.1633, 0.5854, 0.6933], ["O", 0.422, 0.3609, 0.6288], ["O", 0.0703, 0.167, 0.704], ["Ga", 0.438, 0.8673, 0.6448], ["O", 0.5812, 0.7099, 0.9111], ["Ga", 0.0823, 0.6952, 0.7228], ["O", 0.8928, 0.8637, 0.4681], ["Ga", 0.5391, 0.589, 0.5468], ["Be", 0.6441, 0.2013, 0.842], ["O", 0.9637, 0.6523, 0.5936], ["O", 0.5525, 0.7518, 0.5522], ["Ga", 0.445, 0.7998, 0.7929], ["Be", 0.6383, 0.7603, 0.6785], ["O", 0.1719, 0.6508, 0.9721], ["O", 0.6201, 0.1601, 0.5507], ["O", 0.7685, 0.5413, 0.8787], ["Be", 0.5978, 0.5995, 0.9326], ["O", 0.507, 0.9952, 0.5063], ["O", 0.3692, 0.8234, 0.9841], ["O", 0.1946, 0.216, 0.5063], ["O", 0.5059, 0.5512, 0.6017], ["Be", 0.9461, 0.4788, 0.757], ["O", 0.0346, 0.5848, 0.7667], ["Ga", 0.9252, 0.9194, 0.5189], ["Be", 0.1653, 0.5864, 0.5194], ["Ga", 0.6656, 0.3173, 0.542], ["Ga", 0.0658, 0.0834, 0.9153], ["Be", 0.9417, 0.5105, 0.6015], ["Ga", 0.584, 0.9749, 0.7178], ["Be", 0.9056, 0.3778, 0.5292], ["Be", 0.9273, 0.7639, 0.8708], ["Ga", 0.1075, 0.0723, 0.7527], ["O", 0.938, 0.5964, 0.9458], ["O", 0.8083, 0.7854, 0.8992], ["O", 0.1034, 0.1135, 0.9678], ["Ga", 0.3126, 0.0202, 0.5822], ["Ga", 0.6465, 0.8308, 0.8882], ["Ga", 0.1855, 0.3158, 0.7921], ["Be", 0.9111, 0.8942, 0.9231], ["O", 0.9154, 0.0745, 0.5726], ["Ga", 0.0775, 0.6234, 0.6446], ["O", 0.7637, 0.8046, 0.6098], ["O", 0.7916, 0.2988, 0.5101], ["O", 0.5686, 0.4855, 0.9098], ["Be", 0.7933, 0.0261, 0.5737], ["O", 0.2213, 0.3781, 0.6639], ["Be", 0.4461, 0.829, 0.5718], ["Be", 0.0706, 0.7325, 0.5758], ["O", 0.9231, 0.3725, 0.9749], ["O", 0.0388, 0.18, 0.6256], ["O", 0.3718, 0.5682, 0.9444], ["Be", 0.3849, 0.3828, 0.748], ["O", 0.7723, 0.9379, 0.5389], ["Ga", 0.5796, 0.2983, 0.6887], ["O", 0.2803, 0.5413, 0.6051], ["O", 0.2335, 0.0049, 0.7263], ["Ga", 0.8979, 0.4922, 0.85], ["O", 0.218, 0.3149, 0.5889], ["Be", 0.4695, 0.6636, 0.6241], ["Ga", 0.0439, 0.9883, 0.5886], ["Ga", 0.2333, 0.8769, 0.8068], ["O", 0.6455, 0.5613, 0.7604], ["Ga", 0.036, 0.692, 0.808], ["O", 0.5412, 0.952, 0.892], ["Ga", 0.2163, 0.4023, 0.8773], ["O", 0.7206, 0.0297, 0.6124], ["O", 0.033, 0.0301, 0.4987], ["Be", 0.6716, 0.2216, 0.7587], ["Be", 0.5896, 0.094, 0.5112], ["Ga", 0.1522, 0.4392, 0.7098], ["O", 0.9698, 0.6819, 0.6818], ["O", 0.1175, 0.204, 0.8825], ["O", 0.633, 0.3627, 0.5914], ["O", 0.3559, 0.3109, 0.97], ["O", 0.3814, 0.743, 0.6029], ["Be", 0.72, 0.9113, 0.6358], ["O", 0.7877, 0.6855, 0.5465], ["O", 0.0067, 0.8543, 0.561], ["Be", 0.6697, 0.8938, 0.7904], ["O", 0.6818, 0.6357, 0.4699], ["O", 0.8047, 0.7318, 0.7733], ["Ga", 0.373, 0.1945, 0.9282], ["O", 0.1474, 0.632, 0.4748], ["O", 0.9116, 0.824, 0.8278], ["Be", 0.7378, 0.6472, 0.7457], ["Be", 0.5497, 0.4194, 0.6223], ["O", 0.8164, 0.2417, 0.6235], ["O", 0.9176, 0.033, 0.9057], ["O", 0.1662, 0.0166, 0.804], ["O", 0.3881, 0.3807, 0.4658], ["Ga", 0.6944, 0.8107, 0.5577], ["O", 0.3554, 0.3254, 0.8904], ["O", 0.0106, 0.8139, 0.9043], ["Ga", 0.9367, 0.2363, 0.5863], ["Ga", 0.1507, 0.8348, 0.8855], ["O", 0.5587, 0.8831, 0.7653], ["Ga", 0.8207, 0.0713, 0.7347], ["O", 0.6582, 0.334, 0.7365], ["Be", 0.647, 0.4973, 0.8722], ["O", 0.3502, 0.8998, 0.5495], ["O", 0.1148, 0.3794, 0.8367], ["O", 0.252, 0.3943, 0.7506], ["O", 0.6267, 0.1301, 0.4686], ["Be", 0.1273, 0.1082, 0.5202], ["Ga", 0.8405, 0.5944, 0.6838], ["O", 0.9647, 0.6329, 0.8536], ["O", 0.0655, 0.4818, 0.6199], ["Be", 0.7487, 0.1367, 0.6445], ["O", 0.3398, 0.0407, 0.9424], ["O", 0.9114, 0.8657, 0.9699], ["Be", 0.3973, 0.2263, 0.8483], ["O", 0.3011, 0.1867, 0.6618], ["O", 0.7739, 0.9554, 0.7712], ["O", 0.0779, 0.2152, 0.7763], ["Ga", 0.8029, 0.6406, 0.9221], ["Be", 0.7079, 0.458, 0.7421], ["Be", 0.021, 0.2857, 0.8635], ["Ga", 0.303, 0.7138, 0.9513], ["O", 0.4623, 0.6458, 0.8036], ["O", 0.6527, 0.1088, 0.7333], ["O", 0.1777, 0.8106, 0.6948], ["O", 0.4464, 0.968, 0.6903], ["O", 0.4027, 0.1493, 0.588], ["Be", 0.8507, 0.7128, 0.5884], ["O", 0.0134, 0.2937, 0.5417], ["O", 0.1588, 0.7649, 0.8355], ["O", 0.9549, 0.3893, 0.887], ["Be", 0.3886, 0.4694, 0.598], ["O", 0.7022, 0.5924, 0.9619], ["Ga", 0.3115, 0.0472, 0.6815], ["O", 0.8915, 0.4191, 0.801], ["Be", 0.2438, 0.8711, 0.7269], ["O", 0.4361, 0.4308, 0.7884], ["O", 0.8753, 0.215, 0.7489], ["O", 0.523, 0.2561, 0.8381], ["O", 0.364, 0.1123, 0.8735], ["O", 0.6639, 0.8929, 0.6783], ["O", 0.6775, 0.8257, 0.8315], ["Be", 0.3537, 0.3197, 0.6687], ["O", 0.9687, 0.9959, 0.7422], ["O", 0.6433, 0.4824, 0.5246], ["Ga", 0.9115, 0.8688, 0.7707], ["Be", 0.1479, 0.3215, 0.539], ["Be", 0.1923, 0.445, 0.6136], ["O", 0.8364, 0.0763, 0.6779], ["O", 0.5312, 0.1828, 0.9419], ["O", 0.1555, 0.4359, 0.9282], ["Be", 0.3652, 0.2866, 0.5879], ["Ga", 0.3426, 0.4427, 0.5136], ["O", 0.3667, 0.8758, 0.4667], ["O", 0.0554, 0.7994, 0.7649], ["O", 0.4311, 0.5762, 0.5068], ["Be", 0.5664, 0.5597, 0.7954], ["O", 0.0581, 0.955, 0.6427], ["O", 0.8435, 0.5155, 0.6375], ["Ga", 0.9994, 0.4537, 0.9348], ["Ga", 0.4183, 0.4782, 0.9009], ["O", 0.61, 0.1726, 0.6522], ["O", 0.3734, 0.8884, 0.8347], ["Be", 0.1585, 0.8548, 0.6507], ["Be", 0.0045, 0.2549, 0.7352], ["O", 0.1867, 0.4507, 0.5211], ["Ga", 0.7728, 0.5668, 0.509], ["O", 0.8293, 0.5134, 0.7318]]}, "structure_after_r2scan": {"lattice_angstrom": [[11.81, 0.0, 0.0], [0.0, 11.81, 0.0], [0.0, 0.0, 33.138]], "sites_fractional": [["In", 0.9862, 0.9852, 0.4386], ["In", 0.248, 0.2631, 0.4521], ["In", 0.0073, 0.5275, 0.4499], ["In", 0.2526, 0.7458, 0.4478], ["In", 0.4945, 0.0005, 0.4428], ["In", 0.7356, 0.2439, 0.4519], ["In", 0.513, 0.5187, 0.456], ["In", 0.7564, 0.757, 0.4398], ["P", 0.1172, 0.3806, 0.4063], ["P", 0.3647, 0.1328, 0.4041], ["P", 0.129, 0.8719, 0.4008], ["P", 0.3812, 0.623, 0.4038], ["P", 0.6261, 0.3835, 0.407], ["P", 0.8702, 0.1341, 0.4035], ["P", 0.6226, 0.879, 0.3999], ["P", 0.8819, 0.6288, 0.3987], ["In", 0.0016, 0.2542, 0.358], ["In", 0.2514, 0.0027, 0.3572], ["In", 0.004, 0.7529, 0.355], ["In", 0.251, 0.4993, 0.3595], ["In", 0.5007, 0.2553, 0.3602], ["In", 0.751, 0.0042, 0.3566], ["In", 0.4974, 0.7479, 0.3569], ["In", 0.7501, 0.4992, 0.3581], ["P", 0.125, 0.125, 0.3118], ["P", 0.375, 0.375, 0.3118], ["P", 0.125, 0.625, 0.3118], ["P", 0.375, 0.875, 0.3118], ["P", 0.625, 0.125, 0.3118], ["P", 0.875, 0.375, 0.3118], ["P", 0.625, 0.625, 0.3118], ["P", 0.875, 0.875, 0.3118], ["In", 0.0, 0.0, 0.2673], ["In", 0.25, 0.25, 0.2673], ["In", 0.0, 0.5, 0.2673], ["In", 0.25, 0.75, 0.2673], ["In", 0.5, 0.0, 0.2673], ["In", 0.75, 0.25, 0.2673], ["In", 0.5, 0.5, 0.2673], ["In", 0.75, 0.75, 0.2673], ["P", 0.125, 0.375, 0.2227], ["P", 0.375, 0.125, 0.2227], ["P", 0.125, 0.875, 0.2227], ["P", 0.375, 0.625, 0.2227], ["P", 0.625, 0.375, 0.2227], ["P", 0.875, 0.125, 0.2227], ["P", 0.625, 0.875, 0.2227], ["P", 0.875, 0.625, 0.2227], ["In", 0.0, 0.25, 0.1782], ["In", 0.25, 0.0, 0.1782], ["In", 0.0, 0.75, 0.1782], ["In", 0.25, 0.5, 0.1782], ["In", 0.5, 0.25, 0.1782], ["In", 0.75, 0.0, 0.1782], ["In", 0.5, 0.75, 0.1782], ["In", 0.75, 0.5, 0.1782], ["P", 0.125, 0.125, 0.1336], ["P", 0.375, 0.375, 0.1336], ["P", 0.125, 0.625, 0.1336], ["P", 0.375, 0.875, 0.1336], ["P", 0.625, 0.125, 0.1336], ["P", 0.875, 0.375, 0.1336], ["P", 0.625, 0.625, 0.1336], ["P", 0.875, 0.875, 0.1336], ["In", 0.0028, 0.9955, 0.087], ["In", 0.2537, 0.2473, 0.0885], ["In", 0.007, 0.4966, 0.0886], ["In", 0.2536, 0.7455, 0.084], ["In", 0.5027, 0.997, 0.0895], ["In", 0.7505, 0.2452, 0.0887], ["In", 0.5004, 0.5002, 0.0877], ["In", 0.7541, 0.7449, 0.0894], ["P", 0.1335, 0.3746, 0.0421], ["P", 0.3752, 0.115, 0.0446], ["P", 0.1194, 0.8702, 0.0397], ["P", 0.3777, 0.6097, 0.0389], ["P", 0.6289, 0.3701, 0.0418], ["P", 0.865, 0.1147, 0.0421], ["P", 0.63, 0.8709, 0.0435], ["P", 0.8834, 0.6249, 0.0447], ["In", 0.0036, 0.2392, 0.0052], ["In", 0.2537, 0.9904, 0.9967], ["In", 0.9974, 0.7342, 0.9903], ["In", 0.2461, 0.4792, 0.9849], ["In", 0.4859, 0.2553, 0.0023], ["In", 0.7673, 0.9659, 0.9959], ["In", 0.4996, 0.7586, 0.999], ["In", 0.7799, 0.4795, 0.003], ["Be", 0.7437, 0.7762, 0.825], ["Be", 0.5026, 0.3805, 0.8159], ["O", 0.2588, 0.8227, 0.9089], ["Ga", 0.7297, 0.4068, 0.6202], ["Be", 0.3809, 0.928, 0.5075], ["Be", 0.8257, 0.1314, 0.8779], ["Be", 0.2219, 0.6811, 0.5937], ["Ga", 0.9631, 0.0862, 0.67], ["O", 0.6902, 0.9655, 0.9378], ["O", 0.6034, 0.433, 0.6593], ["O", 0.2685, 0.2413, 0.8177], ["O", 0.3735, 0.3965, 0.5588], ["O", 0.6886, 0.697, 0.7005], ["O", 0.14, 0.68, 0.5541], ["O", 0.4019, 0.3411, 0.7079], ["O", 0.2793, 0.8258, 0.7632], ["O", 0.5784, 0.4797, 0.8269], ["O", 0.4916, 0.7467, 0.6579], ["O", 0.896, 0.2098, 0.8482], ["Be", 0.357, 0.5479, 0.8152], ["O", 0.9905, 0.3966, 0.7294], ["Ga", 0.5269, 0.1159, 0.6009], ["O", 0.2944, 0.5235, 0.8554], ["O", 0.1183, 0.7552, 0.6213], ["Ga", 0.1402, 0.254, 0.6401], ["O", 0.6858, 0.2297, 0.8027], ["O", 0.8884, 0.4959, 0.4966], ["O", 0.8231, 0.4609, 0.5682], ["Ga", 0.5962, 0.0767, 0.9162], ["O", 0.6885, 0.1451, 0.8767], ["O", 0.261, 0.9579, 0.6361], ["Ga", 0.3489, 0.9633, 0.8936], ["Ga", 0.8375, 0.2695, 0.8013], ["O", 0.4809, 0.9521, 0.6017], ["O", 0.1399, 0.0643, 0.5645], ["O", 0.144, 0.0013, 0.8841], ["Ga", 0.1913, 0.1228, 0.8466], ["O", 0.1278, 0.5968, 0.6933], ["O", 0.3916, 0.3722, 0.629], ["O", 0.0455, 0.1793, 0.7029], ["Ga", 0.4097, 0.8796, 0.6448], ["O", 0.5544, 0.7382, 0.9357], ["Ga", 0.0457, 0.7056, 0.7231], ["O", 0.8761, 0.8659, 0.4688], ["Ga", 0.5058, 0.5978, 0.5464], ["Be", 0.6204, 0.2083, 0.8416], ["O", 0.9305, 0.6687, 0.5953], ["O", 0.5196, 0.7611, 0.5517], ["Ga", 0.4172, 0.8092, 0.7944], ["Be", 0.6099, 0.7733, 0.677], ["O", 0.1494, 0.6559, 0.9732], ["O", 0.5892, 0.172, 0.5502], ["O", 0.7497, 0.527, 0.8776], ["Be", 0.5772, 0.6091, 0.9359], ["O", 0.4855, 0.0039, 0.5067], ["O", 0.3467, 0.8317, 0.9834], ["O", 0.1632, 0.2247, 0.5077], ["O", 0.4738, 0.5618, 0.6014], ["Be", 0.9141, 0.484, 0.7566], ["O", 0.9972, 0.596, 0.7665], ["Ga", 0.9011, 0.9267, 0.5189], ["Be", 0.1383, 0.5947, 0.5201], ["Ga", 0.6336, 0.3261, 0.5409], ["Ga", 0.0533, 0.0989, 0.9166], ["Be", 0.9055, 0.5306, 0.5999], ["Ga", 0.5555, 0.9808, 0.7192], ["Be", 0.8766, 0.3926, 0.5299], ["Be", 0.8943, 0.7626, 0.8723], ["Ga", 0.0849, 0.086, 0.7522], ["O", 0.9233, 0.597, 0.9462], ["O", 0.7725, 0.7577, 0.8956], ["O", 0.0874, 0.1217, 0.9689], ["Ga", 0.2871, 0.0289, 0.5823], ["Ga", 0.6264, 0.8448, 0.8989], ["Ga", 0.1604, 0.3287, 0.7921], ["Be", 0.9064, 0.921, 0.9252], ["O", 0.8887, 0.0766, 0.5723], ["Ga", 0.0392, 0.6323, 0.645], ["O", 0.7284, 0.8168, 0.6103], ["O", 0.7654, 0.3085, 0.5117], ["O", 0.5406, 0.5235, 0.9026], ["Be", 0.7659, 0.0302, 0.5734], ["O", 0.1895, 0.3887, 0.6643], ["Be", 0.4134, 0.8356, 0.5711], ["Be", 0.039, 0.7425, 0.5767], ["O", 0.9103, 0.3744, 0.9767], ["O", 0.0121, 0.1812, 0.6258], ["O", 0.3467, 0.5798, 0.9429], ["Be", 0.3573, 0.3974, 0.7474], ["O", 0.7457, 0.9434, 0.5386], ["Ga", 0.5493, 0.3104, 0.6875], ["O", 0.2482, 0.5506, 0.6063], ["O", 0.2066, 0.0146, 0.7258], ["Ga", 0.8837, 0.4923, 0.8504], ["O", 0.1852, 0.3242, 0.5901], ["Be", 0.4381, 0.6745, 0.6238], ["Ga", 0.0193, 0.9936, 0.5896], ["Ga", 0.207, 0.8884, 0.8073], ["O", 0.5981, 0.5626, 0.7533], ["Ga", 0.0038, 0.6996, 0.8088], ["O", 0.5058, 0.9574, 0.8977], ["Ga", 0.1921, 0.4039, 0.8783], ["O", 0.6928, 0.0422, 0.6117], ["O", 0.0101, 0.036, 0.4992], ["Be", 0.6429, 0.2278, 0.7586], ["Be", 0.5675, 0.1023, 0.5109], ["Ga", 0.1233, 0.4511, 0.7101], ["O", 0.933, 0.6914, 0.6829], ["O", 0.0993, 0.2163, 0.8821], ["O", 0.6012, 0.3769, 0.59], ["O", 0.3443, 0.3181, 0.9715], ["O", 0.3491, 0.7533, 0.6029], ["Be", 0.6883, 0.9247, 0.6355], ["O", 0.753, 0.6917, 0.5493], ["O", 0.9817, 0.8628, 0.5613], ["Be", 0.6489, 0.8714, 0.7873], ["O", 0.6699, 0.6347, 0.472], ["O", 0.7131, 0.7467, 0.7808], ["Ga", 0.355, 0.2052, 0.9294], ["O", 0.1306, 0.6364, 0.475], ["O", 0.8741, 0.8158, 0.8267], ["Be", 0.6716, 0.6684, 0.7468], ["Be", 0.5185, 0.4308, 0.6218], ["O", 0.7881, 0.2579, 0.6195], ["O", 0.9017, 0.0513, 0.9077], ["O", 0.1407, 0.0284, 0.8038], ["O", 0.3716, 0.3814, 0.4685], ["Ga", 0.6621, 0.8193, 0.5569], ["O", 0.3372, 0.337, 0.8909], ["O", 0.9773, 0.83, 0.9012], ["Ga", 0.9115, 0.2316, 0.5863], ["Ga", 0.1212, 0.8442, 0.8848], ["O", 0.5305, 0.8853, 0.765], ["Ga", 0.7913, 0.0803, 0.7338], ["O", 0.6274, 0.3384, 0.7357], ["Be", 0.6258, 0.5057, 0.8677], ["O", 0.3229, 0.9104, 0.5482], ["O", 0.0896, 0.389, 0.8371], ["O", 0.2252, 0.412, 0.7512], ["O", 0.6138, 0.1315, 0.4689], ["Be", 0.1041, 0.1119, 0.5207], ["Ga", 0.8048, 0.6013, 0.6865], ["O", 0.9461, 0.6349, 0.8558], ["O", 0.0296, 0.4926, 0.6185], ["Be", 0.7205, 0.1508, 0.6429], ["O", 0.3122, 0.054, 0.9426], ["O", 0.8981, 0.8772, 0.9694], ["Be", 0.3738, 0.2376, 0.8488], ["O", 0.2731, 0.1983, 0.6625], ["O", 0.7493, 0.9578, 0.7693], ["O", 0.0548, 0.227, 0.7756], ["Ga", 0.7876, 0.6215, 0.9213], ["Be", 0.6744, 0.4638, 0.7395], ["Be", 0.9988, 0.293, 0.8635], ["Ga", 0.2754, 0.7234, 0.9518], ["O", 0.4312, 0.6535, 0.8033], ["O", 0.6256, 0.1145, 0.734], ["O", 0.1425, 0.8205, 0.6968], ["O", 0.4192, 0.9787, 0.6908], ["O", 0.373, 0.1609, 0.5878], ["Be", 0.8139, 0.7232, 0.5907], ["O", 0.9799, 0.3132, 0.5466], ["O", 0.1269, 0.7775, 0.8345], ["O", 0.9378, 0.392, 0.8891], ["Be", 0.3556, 0.4795, 0.598], ["O", 0.6849, 0.5754, 0.9604], ["Ga", 0.2854, 0.0578, 0.6812], ["O", 0.8696, 0.4241, 0.801], ["Be", 0.2145, 0.8808, 0.7274], ["O", 0.4118, 0.4439, 0.7878], ["O", 0.8505, 0.2224, 0.7485], ["O", 0.4994, 0.2644, 0.8374], ["O", 0.34, 0.1242, 0.8734], ["O", 0.6351, 0.9052, 0.6781], ["O", 0.6418, 0.8457, 0.8402], ["Be", 0.3234, 0.332, 0.6686], ["O", 0.9452, 0.012, 0.7432], ["O", 0.6043, 0.4866, 0.5212], ["Ga", 0.8897, 0.8936, 0.7758], ["Be", 0.1181, 0.3315, 0.5407], ["Be", 0.1576, 0.4551, 0.6135], ["O", 0.8087, 0.0914, 0.677], ["O", 0.5145, 0.1868, 0.9423], ["O", 0.1409, 0.4381, 0.9301], ["Be", 0.3328, 0.2968, 0.5881], ["Ga", 0.3135, 0.4517, 0.5128], ["O", 0.3548, 0.8775, 0.4664], ["O", 0.0174, 0.8089, 0.7656], ["O", 0.398, 0.5872, 0.5065], ["Be", 0.5265, 0.5565, 0.7908], ["O", 0.0276, 0.96, 0.6439], ["O", 0.8115, 0.5288, 0.6382], ["Ga", 0.9864, 0.4553, 0.9369], ["Ga", 0.3909, 0.495, 0.8991], ["O", 0.5834, 0.1861, 0.6512], ["O", 0.3444, 0.8975, 0.8357], ["Be", 0.122, 0.8595, 0.6526], ["Be", 0.9783, 0.2646, 0.735], ["O", 0.1574, 0.4583, 0.5214], ["Ga", 0.7525, 0.5641, 0.5151], ["O", 0.7978, 0.5093, 0.7313]]}, "definitions": "The barrier for holes is the channel's valence edge less the insulator's, and that for electrons is the insulator's conduction edge less the channel's. By our own rule, the glass's valence edge passes over one filled level for every 20 anions, which in oxides usually puts it 0.2 to 0.7 eV under the highest, and with nitrogen can put it further. Its conduction edge passes over up to as many empty levels that are spread over fewer than ten atoms.", "run_times": ["r²SCAN and HSE06 on the channel's crystal in our DFT code (8 atoms): 28 s on 16 vCPUs (AMD EPYC).", "melt, quench and vibrations of the glass with PET-MAD, 6 runs (135 atoms): 3,420 to 3,479 s each on 4 vCPUs (AMD EPYC).", "r²SCAN relaxation of the glass in our DFT code, 6 runs (135 atoms): 154 to 451 s each on 16 vCPUs (AMD EPYC).", "levels of the glass in our DFT code, once with HSE06 and twice with dielectric-dependent PBE0, 6 runs (135 atoms): 289 to 646 s each on 16 vCPUs (AMD EPYC, Intel Xeon).", "melt and quench of the insulator on the channel with PET-MAD, 10 runs (289 atoms): 1,224 to 2,544 s each on 16 vCPUs (AMD EPYC).", "r²SCAN relaxation of the stack in our DFT code, 10 runs (289 atoms): 226 to 557 s each on 16 vCPUs (AMD EPYC, Intel Xeon)."]}